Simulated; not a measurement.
{"formula": "La4Ni3O10", "space_group": "Cmce", "property": "surface energy and work function", "of": {"face": "(0 0 1)", "termination": "half a plane of O, with O at 1.03 Å beneath it as cut"}, "method": {"name": "r²SCAN on a slab", "program": "dft", "known_error": "In our r²SCAN tests on four faces of Fe and Ni, work functions were 0.25 to 1.0 eV too low, and Fe's mean surface energy matched measurement; other magnets' are untested."}, "notes": ["The slab was started in the crystal's magnetic order, and no other was tried at the face.", "The surface stress is rough: in our test on one face of a metal, it went from 0.8 to 1.9 N/m with the mesh and the thickness.", "The moments are sizes, for each element's outermost atoms, however deep those lie. Each is within a sphere whose radius is about 0.4 of its atom's shortest bond, so a change in that bond at the face changes the value by that alone.", "The cut leaves half of one plane on each side, and a face that ends in a whole plane can have very different values.", "The cut breaks 23.9 La–O (2.41 to 3.07 Å) and 8.0 Ni–O (1.93 to 1.95 Å) bonds per nm², for the two new faces together.", "The slab's atoms weren't shaken in DFT, so any distortion that orders the orbitals at the face may have been missed. In our tests with a U on six faces whose ions have a choice of orbitals, shaking lowered two surface energies, by 12 and 23%.", "The slab is bare and stoichiometric. A learned potential (PET-OMat) chose its cut and starting positions, from which r²SCAN relaxed it, with its middle held. A reconstruction may have been missed, and no other thickness was tried.", "The remaining notes are on the crystal's structure and ground state.", "Without a U, r²SCAN can turn an insulating oxide or halide with moments into a metal.", "r²SCAN can give a metal moments that are too large, or that the real one lacks, and can choose the wrong order."], "caution": "Some of these results are doubtful; see the notes after them.", "structure": {"cell": {"a": 5.407, "b": 27.871, "c": 5.498}, "sites": [["La", "8f", 0, 0.0677, 0.4984], ["La", "8f", 0, 0.1987, 0.4898], ["Ni", "4a", 0, 0, 0], ["Ni", "8f", 0, 0.1386, 0.998], ["O", "8e", 0.25, 0.0099, 0.25], ["O", "8e", 0.25, 0.1322, 0.25], ["O", "8e", 0.25, 0.3536, 0.25], ["O", "8f", 0, 0.0675, 0.9372], ["O", "8f", 0, 0.2162, 0.0409]], "relaxed_in": "r²SCAN", "starting_structure": "a measured one from the Crystallography Open Database", "slab": {"atoms": 68, "thickness_A": 11.0, "surface_cell": {"a": 5.41, "b": 14.2, "gamma": 101.0}}}, "values": {"surface_energy_J_per_m2": 1.29, "work_function_eV": 5.01, "tensile_surface_stress_averaged_over_directions_N_per_m": 1.5, "outer_atoms_move_out_from_slab_middle_A": {"O": -0.34}, "moment_within_spheres_of_topmost_atoms_μB": {"Ni": 1.13}, "their_moment_within_spheres_in_the_crystal_μB": {"Ni": {"least": 0.99, "greatest": 1.3}}}, "ground_state": {"method": "r²SCAN", "program": "dft", "energy_above_hull_meV_per_atom": 0, "magnetic_order": "ferromagnetic", "kind_of_order_is_decided_in_this_method": false}, "notes_on_the_results": {"notes": ["In r²SCAN+U (U = 2.4 eV on Ni) the crystal is a metal. Here it's relaxed and cut without the U, which our slabs keep only for closed shells, or for magnets with a clear gap. The slab's d or f electrons may still have settled in other orbitals than the crystal's, which isn't checked directly.", "The remaining notes are on the crystal's structure and ground state.", "The magnetic order is undecided, since the lowest states are too close to rank with confidence."]}, "run_times": {"this_property": ["The learned potential PET-OMat, first guess at the structure, which DFT may not use (34 atoms): 10 s on 4 vCPUs (AMD EPYC).", "The learned potential PET-OMat, screening and relaxations of candidate slabs, 4 runs: from 67 s (at most 96 atoms, 1 face) to 4.8 min (at most 150 atoms, 11 faces) on 16 vCPUs (Intel Xeon), summing to 9.8 min.", "r²SCAN relaxation in a fixed cell, 3 runs (spin-polarised, cell with vacuum): from 74 s (34 atoms, 49 k-points, 6 steps) to 7.9 min (68 atoms, 21 k-points, 8 steps) on 16 vCPUs (AMD EPYC), summing to 16 min.", "r²SCAN single point, 6 runs (spin-polarised): from 95 s (34 atoms, 100 k-points, cell with vacuum) to 8.3 min (68 atoms, 40 k-points, cell with vacuum) on 16 vCPUs (AMD EPYC), summing to 24 min.", "Together these used 13 vCPU-hours.", "These runs were for 3 cuts of its faces together."]}}